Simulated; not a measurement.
{"formula": "Ca5MgIn4", "space_group": "P4/mmm", "property": "relaxed structure and formation energy", "method": {"name": "r²SCAN", "program": "dft", "known_error": "On alloys and other crystals with few anions or none in our tests, it missed measured formation enthalpies by 0.05 eV per atom and volumes by 1.5% on average. Its competing phases and elements may have used any of our builds. Put on one zero, their energies agreed within 0.13 meV per atom in nine of ten, but about one magnetic run in fifty ended in another state."}, "notes": ["A learned potential took the relaxation's first steps, and DFT finished it. No distortion of lower symmetry was looked for, except any that an order of spins or orbitals brings, so the crystal may be unstable against one.", "The hull is built from a list of measured and predicted phases of these elements, in the same method. Most of those were relaxed by a learned potential and then loosely by DFT, which in a few left the potential's cell as it was.", "The states at the Fermi level are averaged over about 0.1 eV.", "A label such as Ca1 counts that element's sites, in the structure's order.", "The formation energy is relative to fcc Ca, hcp Mg and tetragonal In.", "Our list of phases has no other structure of this formula, so none was compared."], "structure": {"cell": {"a": 3.855, "c": 19.383}, "sites": [["Ca", "1a", 0, 0, 0], ["Ca", "2g", 0, 0, 0.1967], ["Ca", "2g", 0, 0, 0.3935], ["Mg", "1d", 0.5, 0.5, 0.5], ["In", "2h", 0.5, 0.5, 0.0971], ["In", "2h", 0.5, 0.5, 0.298]], "relaxed_in": "r²SCAN", "before_relaxation": {"source": "a calculated one from the Alexandria database", "space_group": "P4/mmm", "cell": {"a": 3.902, "c": 19.057}, "sites": [["Ca", "1a", 0, 0, 0], ["Ca", "2g", 0, 0, 0.1977], ["Ca", "2g", 0, 0, 0.3948], ["Mg", "1d", 0.5, 0.5, 0.5], ["In", "2h", 0.5, 0.5, 0.0989], ["In", "2h", 0.5, 0.5, 0.2975]]}}, "values": {"formation_energy_eV_per_atom": -0.485, "energy_above_hull_meV_per_atom": 17, "cohesive_energy_eV_per_atom": 2.66, "band_gap_eV": 0.0, "states_at_fermi_level_per_eV_per_atom": 0.48, "unenhanced_sommerfeld_coefficient_mJ_per_K2_per_mol_of_atoms": 1.14, "density_g_per_cm3": 3.94, "volume_Å3_per_atom": 28.8, "magnetic_order": "none", "dimensions_of_bonding": 3, "is_polar": false, "nearest_neighbours_Å": {"Ca–In": 3.29, "Ca–Mg": 3.42}, "neighbours": {"Ca1": "8 In at 3.31 Å and 6 Ca (2 at 3.81 and 4 at 3.85 Å)", "Ca2": "8 In (4 at 3.34 and 4 at 3.36 Å) and 6 Ca (2 at 3.81 and 4 at 3.85 Å)", "Ca3": "4 In at 3.29 Å, 4 Mg at 3.42 Å and 5 Ca (1 at 3.81 and 4 at 3.85 Å)", "Mg": "8 Ca at 3.42 Å", "In1": "8 Ca (4 at 3.31 and 4 at 3.34 Å)", "In2": "8 Ca (4 at 3.29 and 4 at 3.36 Å)"}, "shortest_distances_of_other_pairs_Å": {"In–In": 3.77, "Mg–Mg": 3.85, "Mg–In": 3.92}, "lowest_mixture_of_other_formulas": [{"formula": "CaIn", "space_group": "I4/mmm", "share_of_atoms": 0.6, "formation_energy_eV_per_atom": -0.586, "structure_is_from": "the Materials Project"}, {"formula": "Ca2In", "space_group": "Pnma", "share_of_atoms": 0.2, "formation_energy_eV_per_atom": -0.468, "structure_is_from": "the Materials Project"}, {"formula": "Ca2Mg3In", "space_group": "P6_3/mmc", "share_of_atoms": 0.2, "formation_energy_eV_per_atom": -0.287, "structure_is_from": "our own calculations"}], "energy_above_that_mixture_meV_per_atom": 17}, "notes_on_the_results": {"notes": ["The relaxed crystal is itself among the listed phases, one from Alexandria.", "No moments survive from a start with parallel spins."]}, "run_times": {"relaxation_and_ground_state": ["The learned potential PET-MAD, first guess at the structure, which DFT may not use (10 atoms): 10 s on 4 vCPUs (AMD EPYC).", "r²SCAN single point, 4 runs (10 atoms): from 12 s (128 k-points, light settings) to 20 s (128 k-points, spin-polarised, light settings) on 4 vCPUs (AMD EPYC), summing to 69 s.", "r²SCAN relaxation (10 atoms, 128 k-points, 5 steps): 11 s on 16 vCPUs (AMD EPYC).", "r²SCAN single point with band energies (10 atoms, 144 k-points, bands at 111 k-points): 11 s on 16 vCPUs (AMD EPYC).", "Together these used 11 vCPU-minutes."]}}